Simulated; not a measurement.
{"formula": "Y6SbTe5", "space_group": "C2/m", "property": "plasma frequency and Fermi velocity", "method": {"name": "r²SCAN+rVV10", "program": "The DFT code and BoltzTraP2 26.3.1", "known_error": "In our tests on 28 metals, its plasma frequencies missed the measured ones by 13% in the median and were mostly too high, most of all in the magnets Fe and FeSn, at 1.7 and 2.6 times the measured."}, "notes": ["BoltzTraP2 interpolated the bands from 11034 irreducible k-points. The sums over the Fermi surface are at 300 K, without spin–orbit coupling. The plasma frequency is Drude's, unscreened. All electrons are taken to have one mean free path λ, which isn't calculated. Correlations that make electrons heavier are left out."], "values": {"plasma_frequency_eV": 4.47, "rms_fermi_velocity_1e5_m_per_s": 6.64, "resistivity_times_mean_free_path_1e-16_ohm_m2": 17.2, "lowest_plasma_frequency_eV": 4.24, "highest_plasma_frequency_eV": 4.66, "resistivity_times_mean_free_path_along_best_axis_1e-16_ohm_m2": 16.2, "resistivity_times_mean_free_path_along_worst_axis_1e-16_ohm_m2": 18.7}, "structure": {"cell": {"a": 7.541, "b": 13.074, "c": 7.508, "beta": 109.6}, "sites": [["Y", "4i", 0.2436, 0, 0.754], ["Y", "8j", 0.2445, 0.1627, 0.2438], ["Sb", "2a", 0, 0, 0], ["Te", "2d", 0, 0.5, 0.5], ["Te", "4g", 0, 0.3337, 0], ["Te", "4h", 0, 0.1696, 0.5]], "relaxed_in": "r²SCAN+rVV10", "starting_structure": "a calculated one from the Alexandria database"}, "ground_state": {"method": "r²SCAN+rVV10", "program": "dft", "energy_above_hull_meV_per_atom": 17, "magnetic_order": "none"}, "notes_on_the_results": {"notes": ["The plasma frequency is 4.66 eV at 7° from the normal to the bc plane, 4.50 along b and 4.24 at 7° from c, with a root mean square of 4.47. On their own k-mesh, these sums have 0.50 states per eV and atom at the Fermi level.", "The resistivity times λ is 16.2 × 10⁻¹⁶ Ω m² at 9° from the normal to the bc plane, 17.1 along b and 18.7 at 9° from c, with a harmonic mean of 17.2."]}, "run_times": {"this_property": ["r²SCAN+rVV10 single point with band energies, 19 runs (12 atoms, 135 k-points): from 14 s (bands at 68 k-points) to 2.0 min (bands at 1,577 k-points) on 16 vCPUs (AMD EPYC), summing to 18 min.", "BoltzTraP2, band interpolation and Boltzmann transport, 4 runs (12 atoms, 7 bands): from 4 s (68 irreducible k-points) to 10 s (1,241 irreducible k-points) on 4 vCPUs (AMD EPYC), summing to 25 s.", "BoltzTraP2, band interpolation and Boltzmann transport, 2 runs (12 atoms, 7 bands): 31 s (3,757 irreducible k-points) and 6.2 min (11,034 irreducible k-points) on 32 vCPUs (AMD EPYC).", "Together these used 8.4 vCPU-hours."]}}